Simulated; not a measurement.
{"formula": "Y3GeN", "space_group": "Cmcm", "property": "electron–phonon coupling and superconductivity", "method": {"name": "An attempt at harmonic phonons and their coupling to the electrons by linear response in r²SCAN, without spin–orbit coupling, and then at the isotropic Eliashberg equations, with an assumed μ* of 0.13, the conventional value (arXiv:cond-mat/9604124), which we take at the phonons' root mean square energy", "program": "dft", "known_error": "In our tests on 39 superconductors it gave 0.3 to 5.5 times the measured transition temperature, and typically 1.3 times, on 20 its λ was typically 1.5 times the value inferred from experiment, and a few metals that hardly superconduct, or don't, got transitions of up to 12 K."}, "notes": ["With an eighth of the points on the mesh for the Fermi surface, λ comes out within 1%, and the transition within 0.1 K. The full mesh's density of states is within 3% of the converged one. The phonons' own mesh wasn't refined. At q = (0, 0, 0.5), q = (0, 1, 0), q = (0.5, 0.5, 0) and q = (0.5, 0.5, 0.5) in the reciprocal axes of the cell that is given, where a distortion would double the primitive cell, the phonons are merely interpolated, so an instability there could be missed.", "The remaining notes are on the crystal's structure and ground state.", "r²SCAN can give a metal moments that are too large, or that the real one lacks, and can choose the wrong order."], "caution": "Some of these results are doubtful; see the notes after them.", "values": {"electron_phonon_coupling_lambda": null, "superconducting_temperature_K": null}, "structure": {"cell": {"a": 3.686, "b": 12.265, "c": 9.323}, "sites": [["Y", "4c", 0, 0.0562, 0.25], ["Y", "8f", 0, 0.3731, 0.0519], ["Ge", "4c", 0, 0.7462, 0.25], ["N", "4a", 0, 0, 0]], "relaxed_in": "r²SCAN", "starting_structure": "a calculated one from the Alexandria database"}, "ground_state": {"method": "r²SCAN", "program": "dft", "energy_above_hull_meV_per_atom": 81, "magnetic_order": "antiferromagnetic"}, "notes_on_the_results": {"notes": ["No value is given. The ground state has moments, which a run in PBEsol didn't keep, and this calculation is of the crystal without them.", "The run's numbers follow all the same. They may be far off.", "The DFT code relaxed the crystal again in r²SCAN, where its volume is 0.8% larger. Linear response gave its harmonic phonons and their coupling to the electrons, on a mesh that stands for a supercell 11 Å wide. The electrons' smearing of 0.4 eV, with which the phonons were calculated, can hide a weak charge-density wave. For the sums over the Fermi surface, the phonons and their coupling were interpolated onto a much denser mesh.", "Coupling: λ = 0.58, with 0.78 states per eV per atom at r²SCAN's Fermi level. The density of states is averaged over much less than 0.1 eV, and a mean over that range differs from it. The phonons that couple have a logarithmic mean of 14.6 meV and a root mean square of 19.3 meV, so λ⟨ω²⟩ = 216 meV². That product goes inversely as the mass of the atoms that move, so it weighs light atoms most, and compares the strength of scattering only between crystals of like masses. The highest phonon is 52.8 meV.", "Phonons under 13.3 meV give half of λ. By wavevector, the 41% of the zone that couples most strongly gives half. The three lowest of the 30 branches give 24%. By the atoms that move, Y gives 0.37, Ge gives 0.16 and N gives 0.06.", "Transition: the isotropic Eliashberg equations give 2.1 K with an assumed repulsion of μ* = 0.13 at the phonons' root mean square energy, 3.2 K with 0.10 and 1.3 K with 0.16. McMillan's formula gives 2.4 K, and Allen and Dynes's 2.5 K.", "The anisotropic equations, which let the gap vary over the Fermi surface as it can in a clean crystal, and follow the density of states away from the Fermi level, give 2.7 K. At a quarter of that temperature, the middle 90% of the states at the Fermi level have gaps of 0.28 to 0.59 meV, a spread of 82% of their mean.", "The coupling makes the electrons 1 + λ = 1.58 times as heavy, and with that their heat capacity over the temperature is γ = 14.55 mJ/(mol K²) per formula unit. The bands alone give a plasma energy of E = 3.0 eV and a Fermi speed of v = 0.30 × 10⁶ m/s, in the mean over directions. Without defects, the London penetration depth is then ħc√(1 + λ)/E = 83 nm. Mitrović's fit gives a superconducting gap of Δ = 0.329 meV for the isotropic transition, and so a coherence length of ħv/(πΔ(1 + λ)) = 123 nm."]}, "run_times": {"this_property": ["r²SCAN single point, 2 runs (10 atoms): 11 s (40 k-points) and 21 s (432 k-points) on 4 vCPUs (Intel Xeon).", "r²SCAN relaxation (10 atoms, 180 k-points, 5 steps): 10 s on 16 vCPUs (Intel Xeon).", "r²SCAN DFPT electron–phonon coupling with its ground state, Boltzmann resistivity and Eliashberg equations (10 atoms, 162 k-points, 6-point q-mesh, 3,072-point fine k- and q-mesh): 41 min on 60 vCPUs (AMD EPYC).", "Together these used 41 vCPU-hours."]}}